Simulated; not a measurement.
{"formula": "NaBr3", "space_group": "Pnma", "property": "relaxed structure and formation energy", "method": {"name": "r²SCAN+rVV10", "program": "dft"}, "notes": ["DFT took every step of the relaxation. No distortion of lower symmetry was looked for, except any that an order of spins or orbitals brings, so the crystal may be unstable against one.", "The hull is built from a list of measured and predicted phases of these elements, in the same method. Most of those were relaxed by a learned potential and then loosely by DFT, which in a few left the potential's cell as it was.", "A label such as Br1 counts that element's sites, in the structure's order.", "The formation energy is relative to bcc Na and solid Br₂.", "The gap of a halide in r²SCAN+rVV10 is typically 25 to 35% too narrow, by our tests."], "caution": "Some of these results are doubtful; see the notes after them.", "structure": {"cell": {"a": 8.82, "b": 5.718, "c": 9.945}, "sites": [["Na", "4c", 0.152, 0.25, 0.0495], ["Br", "4c", 0.1429, 0.25, 0.4456], ["Br", "4c", 0.3778, 0.25, 0.6161], ["Br", "4c", 0.4261, 0.25, 0.2136]], "relaxed_in": "r²SCAN+rVV10", "before_relaxation": {"source": "a guess, made by putting other elements into another crystal's structure, and relaxing or resizing it with learned potentials", "space_group": "Pnma", "cell": {"a": 9.047, "b": 5.795, "c": 9.631}, "sites": [["Na", "4c", 0.1473, 0.25, 0.0477], ["Br", "4c", 0.1378, 0.25, 0.4445], ["Br", "4c", 0.3741, 0.25, 0.6163], ["Br", "4c", 0.4227, 0.25, 0.2148]]}}, "values": {"formation_energy_eV_per_atom": -0.843, "energy_above_hull_meV_per_atom": 57, "cohesive_energy_eV_per_atom": 2.24, "band_gap_eV": 2.39, "gap_is_direct": false, "least_direct_gap_eV": 2.42, "density_g_per_cm3": 3.48, "volume_Å3_per_atom": 31.35, "magnetic_order": "none", "dimensions_of_bonding": 3, "is_polar": false, "nearest_neighbours_Å": {"Br–Br": 2.48, "Na–Br": 2.92}, "neighbours": {"Na": "7 Br (5 at 2.92 to 3.09 and 2 at 3.54 Å) [1 more Br at 3.94 Å]", "Br1": "2 Br at 2.48 and 2.68 Å (180° apart) and 2 Na at 3.54 Å", "Br2": "1 Br at 2.68 Å and 3 Na (1 at 2.93 and 2 at 2.95 Å)", "Br3": "1 Br at 2.48 Å and 2 Na at 2.92 and 3.09 Å"}, "lowest_mixture_of_other_formulas": [{"formula": "NaBr", "space_group": "Fm-3m", "share_of_atoms": 0.5, "formation_energy_eV_per_atom": -1.8, "structure_is_from": "the Materials Project"}, {"formula": "Br2", "share_of_atoms": 0.5}], "energy_above_that_mixture_meV_per_atom": 57}, "notes_on_the_results": {"notes": ["Through its 7 Br, Na shares edges with 4 Na, and corners with 2 Na.", "Started from a learned potential's guess instead, DFT relaxes the crystal into another form, which isn't clearly lower.", "Another structure of this formula, one from OQMD in space group R-3m, lies 4 meV per atom below the crystal, which counts as a tie, and its volume is about 7% larger.", "The relaxed crystal is itself among the listed phases, one built by analogy with a form of CsBr₃.", "No moments survive from a start with parallel spins.", "The band gap is indirect, from Γ to the zone-boundary point k = (0.5, 0, 0). The least direct gap lies at a point near k = (0, 0, 0.33). Here k is in the reciprocal axes of the conventional cell."], "on_the_method": {"known_error": "On compounds with a large volume per atom in our tests, it missed measured formation enthalpies by 0.06 eV per atom and volumes by 1.7% on average. Its competing phases and elements may have used any of our builds. Put on one zero, their energies agreed within 0.13 meV per atom in nine of ten, but about one magnetic run in fifty ended in another state."}}, "run_times": {"relaxation_and_ground_state": ["The learned potential PET-MAD, first guess at the structure, which DFT may not use (16 atoms): 18 s on 4 vCPUs (Intel Xeon).", "r²SCAN+rVV10 single point, 2 runs (16 atoms, spin-polarised): 13 s (16 k-points) and 13 s (24 k-points) on 4 vCPUs (AMD EPYC).", "r²SCAN+rVV10 single point, 2 runs (16 atoms): 4 s (90 k-points) and 5 s (105 k-points) on 16 vCPUs (AMD EPYC).", "r²SCAN+rVV10 relaxation, 2 runs (16 atoms): 5 s (24 k-points, 6 steps) and 17 s (16 k-points, 9 steps) on 16 vCPUs.", "r²SCAN+rVV10 relaxation (16 atoms, 12 k-points, 7 steps): 12 s on 4 vCPUs (AMD EPYC).", "r²SCAN+rVV10 single point with band energies, 2 runs (16 atoms, 24 k-points): 4 s (bands at 20 k-points) and 14 s (bands at 58 k-points) on 16 vCPUs (Intel Xeon).", "Together these used 17 vCPU-minutes."]}}